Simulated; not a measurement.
{"formula": "Y2PtSe", "space_group": "R3m", "property": "band gap", "method": {"name": "HSE06, without phonons or spin–orbit coupling, but for the values that name the coupling", "program": "dft", "known_error": "In our tests HSE06 closed several narrow gaps, of up to 0.3 eV, and an optical one of 0.75 eV. A zero can also be false where the real crystal has a lower symmetry."}, "notes": ["The calculation keeps the crystal's symmetry, so it could miss a gap that needs orbitals or charges to order, or atoms to pair."], "structure": {"cell": {"a": 4.023, "c": 21.106}, "sites": [["Y", "3a", 0, 0, 0], ["Y", "3a", 0, 0, 0.1848], ["Pt", "3a", 0, 0, 0.5924], ["Se", "3a", 0, 0, 0.4247]], "relaxed_in": "r²SCAN+rVV10", "starting_structure": "a calculated one from the Alexandria database"}, "values": {"band_gap_eV": 0.0, "band_gap_with_spin_orbit_eV": 0.0}, "ground_state": {"method": "r²SCAN+rVV10", "program": "dft", "energy_above_hull_meV_per_atom": 116, "band_gap_eV": 0.0, "band_gap_with_spin_orbit_eV": 0.0, "magnetic_order": "none"}, "notes_on_the_results": {"notes": ["The valence and conduction bands overlap, by at least 0.69 eV.", "When HSE06 is made self-consistent with spin–orbit coupling, any gap is still under 0.05 eV.", "The remaining notes are on the crystal's structure and ground state.", "Another structure of this formula, one from Alexandria in space group Cmcm, lies 94 meV per atom below the crystal."]}, "run_times": {"this_property": ["HSE06 single point with band energies (4 atoms, 196 k-points, bands at 6 k-points): 22 s on 16 vCPUs (Intel Xeon).", "HSE06 single point (4 atoms, 196 k-points): 11 s on 16 vCPUs (Intel Xeon).", "HSE06+SOC single point with band energies (4 atoms, 196 k-points, bands at 4 k-points): 4.0 min on 16 vCPUs (Intel Xeon).", "Together these used 73 vCPU-minutes."]}}